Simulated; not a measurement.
{"formula": "Ag3PdSc3O8", "space_group": "C2/m", "property": "band gap", "method": {"name": "HSE06, without phonons or spin–orbit coupling, but for the values that name the coupling", "program": "dft", "known_error": "We have no test on such crystals, and in our tests on nine compounds of Pd, Pt or Ir without moments, none an oxide, fluoride or chloride, HSE06 missed the measured gap by 0.3 eV on average, either way."}, "notes": ["Coordinates of k are in the reciprocal axes of the conventional cell."], "structure": {"cell": {"a": 10.95, "b": 6.285, "c": 7.523, "beta": 124.53}, "sites": [["Ag", "2a", 0, 0, 0], ["Ag", "4e", 0.25, 0.25, 0], ["Pd", "2d", 0, 0.5, 0.5], ["Sc", "2c", 0, 0, 0.5], ["Sc", "4f", 0.25, 0.25, 0.5], ["O", "4i", 0.0998, 0, 0.3344], ["O", "4i", 0.4004, 0, 0.6601], ["O", "8j", 0.1451, 0.2582, 0.6685]], "relaxed_in": "r²SCAN", "starting_structure": "a calculated one from the Alexandria database"}, "values": {"band_gap_eV": 2.24, "gap_type": "indirect", "valence_top_at": "zone-boundary point k = (0, 0, 0.5)", "conduction_bottom_at": "zone-boundary point k = (0.5, 0.5, 0)", "least_direct_gap_eV": 2.37, "least_direct_gap_at": "zone-boundary point k = (0.5, 0.5, 0)", "band_gap_with_spin_orbit_eV": 2.22}, "ground_state": {"method": "r²SCAN", "program": "dft", "energy_above_hull_meV_per_atom": 70, "band_gap_eV": 1.25, "magnetic_order": "none"}, "notes_on_the_results": {"notes": ["The gap with spin–orbit coupling is HSE06's, less the 0.02 eV that the coupling takes from the gap in r²SCAN on this structure."]}, "run_times": {"this_property": ["HSE06 single point with band energies (15 atoms, 75 k-points, bands at 7 k-points): 30 s on 16 vCPUs (AMD EPYC).", "r²SCAN+SOC single point with band energies (15 atoms, 45 k-points, with a search for the band edges over many further k-points): 22 s on 16 vCPUs (AMD EPYC).", "Together these used 14 vCPU-minutes.", "Of these, the runs added for a study of the band edges with spin–orbit coupling (methods run: r²SCAN+SOC) used 5.9 vCPU-minutes.", "A calculation may also rest on runs that weren't added for it."]}}